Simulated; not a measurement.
{"formula": "Ti2PdC", "space_group": "Cmcm", "property": "Bader charges", "method": {"name": "r²SCAN, with Bader's analysis of the density", "program": "our DFT code", "known_error": "In our tests on over 100 crystals, our DFT code's and VASP's mean charges of an element differed by 0.01 e in the median, and by about 0.3 e at most, in perchlorates, where our DFT code's match a calculation with all the electrons."}, "notes": ["A Bader charge is not an oxidation state: in a salt it's usually smaller, and in an alloy it also counts how the atoms share the space.", "Our own script averages the atoms' charges, and gives any maximum of the density on a bond between two like atoms of a non-metal or metalloid to those atoms.", "Electrons between the atoms, as in an electride, count as an atom's unless the density has a maximum there."], "structure": {"cell": {"a": 2.967, "b": 16.111, "c": 4.382}, "sites": [["Ti", "4c", 0, 0.105, 0.25], ["Ti", "4c", 0, 0.2876, 0.25], ["Pd", "4c", 0, 0.4524, 0.25], ["C", "4c", 0, 0.697, 0.25]], "relaxed_in": "r²SCAN", "starting_structure": "a calculated one from the Alexandria database"}, "values": {"mean_charges_e": {"Ti": 1.56, "Pd": -1.08, "C": -2.03}, "mean_basin_volumes_Å3": {"Ti": 9.5, "Pd": 20.4, "C": 12.9}}, "ground_state": {"method": "r²SCAN", "program": "our DFT code", "energy_above_hull_meV_per_atom": 45, "magnetic_order": "none"}, "run_times": {"this_property": ["Our DFT code, r²SCAN single point with Bader charges (8 atoms, 960 k-points): 47 s on 4 vCPUs (Intel Xeon)."]}}